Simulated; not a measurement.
{"formula": "La2ScVS6", "space_group": "P2_1/c", "property": "Bader charges", "method": {"name": "r²SCAN, with Bader's analysis of the density", "program": "our DFT code", "known_error": "In our tests on over 100 crystals, our DFT code's and VASP's mean charges of an element differed by 0.01 e in the median, and by about 0.3 e at most, in perchlorates, where our DFT code's match a calculation with all the electrons."}, "notes": ["A Bader charge is not an oxidation state: in a salt it's usually smaller, and in an alloy it also counts how the atoms share the space.", "Our own script averages the atoms' charges, and gives any maximum of the density on a bond between two like atoms of a non-metal or metalloid to those atoms.", "The remaining notes are on the crystal's structure and ground state.", "r²SCAN can choose the wrong magnetic order, or give one to a crystal that really has none."], "caution": "The crystal's structure or ground state is in some doubt; see the notes after the results.", "structure": {"cell": {"a": 6.491, "b": 7.108, "c": 11.44, "beta": 124.08}, "sites": [["La", "4e", 0.2832, 0.092, 0.7505], ["Sc", "2a", 0, 0, 0], ["V", "2d", 0.5, 0, 0.5], ["S", "4e", 0.1508, 0.0235, 0.2568], ["S", "4e", 0.242, 0.6866, 0.0525], ["S", "4e", 0.3746, 0.1957, 0.0526]], "relaxed_in": "r²SCAN", "starting_structure": "a calculated one from the Alexandria database"}, "values": {"mean_charges_e": {"La": 1.96, "Sc": 1.86, "V": 1.57, "S": -1.22}, "mean_basin_volumes_Å3": {"La": 20.6, "Sc": 9.9, "V": 9.8, "S": 26.3}}, "ground_state": {"method": "r²SCAN", "program": "our DFT code", "energy_above_hull_meV_per_atom": 14, "magnetic_order": "ferromagnetic"}, "notes_on_the_results": {"notes": ["The remaining notes are on the crystal's structure and ground state.", "The gap depends on the magnetic order: on the k-points of the final runs in r²SCAN, an order with opposed spins at +1.4 meV per V has a gap about 0.3 eV wider than the given order's.", "Calculated moments can open a gap as narrow as this crystal's in one that is really a metal, as r²SCAN's do in TaSe₂, though a real gap may also be wider."]}, "run_times": {"this_property": ["Our DFT code, r²SCAN single point with Bader charges (20 atoms, 96 k-points, spin-polarised): 62 s on 16 vCPUs (AMD EPYC)."]}}